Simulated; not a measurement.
{"formula": "Na3AlH6", "space_group": "Fm-3m", "property": "surface energy and band edges", "of": {"face": "(1 1 1)", "termination": "half a plane of Na, with Na at 1.11 Å and 3 H at 1.22 Å beneath it as cut"}, "method": {"name": "r²SCAN on a slab", "program": "dft"}, "notes": ["The cut leaves half of one plane on each side, and a face that ends in a whole plane can have very different values.", "The cut breaks 35.2 Na–H (2.11 to 2.72 Å) bonds per nm², for the two new faces together.", "The slab is bare and stoichiometric. A learned potential (PET-OMat) chose its cut and starting positions, from which r²SCAN relaxed it, with its middle held.", "The remaining notes are on the crystal's structure and ground state.", "The gap in r²SCAN is typically 20 to 30% too narrow, by our tests."], "caution": "Some of these results are doubtful; see the notes after them.", "structure": {"cell": {"a": 7.686}, "sites": [["Na", "4a", 0, 0, 0], ["Na", "8c", 0.25, 0.25, 0.25], ["Al", "4b", 0.5, 0.5, 0.5], ["H", "24e", 0.2742, 0, 0]], "relaxed_in": "r²SCAN", "starting_structure": "a calculated one from the Materials Cloud three-dimensional crystals database, as copied in the data set Massive Atomic Diversity", "slab": {"atoms": 100, "thickness_A": 22.2, "surface_cell": {"a": 5.43, "b": 9.41, "gamma": 90.0}}}, "values": {"surface_energy_J_per_m2": null, "ionisation_energy_eV": null, "electron_affinity_eV": null}, "ground_state": {"method": "r²SCAN", "program": "dft", "energy_above_hull_meV_per_atom": 34, "magnetic_order": "none"}, "notes_on_the_results": {"notes": ["More than 3.5 Å below the face, neighbouring atoms move 0.7 Å against each other as the slab relaxes, so it may no longer be a piece of this crystal. So its figures are unreliable, and none is given as a value.", "The remaining notes are on the crystal's structure and ground state.", "The crystal lies 34 meV per atom above another structure of this formula, a measured one (COD 1521855) in space group P2_1/c."], "on_the_method": {"known_error": "None applies, since it gives no value."}}, "run_times": {"this_property": ["The learned potential PET-OMat, first guess at the structure, which DFT may not use (10 atoms): 9 s on 4 vCPUs (AMD EPYC).", "The learned potential PET-OMat, screening and relaxations of candidate slabs, 3 runs (at most 128 atoms): from 2.9 min (1 face) to 10 min (7 faces) on 16 vCPUs (AMD EPYC), summing to 18 min.", "r²SCAN single point, 8 runs: from 8 s (20 atoms, 63 k-points) to 62 s (50 atoms, 16 k-points, cell with vacuum) on 4 vCPUs (Intel Xeon), summing to 2.7 min.", "r²SCAN single point, 9 runs (cell with vacuum): from 6 s (60 atoms, 9 k-points) to 42 s (160 atoms, 6 k-points) on 16 vCPUs, summing to 3.2 min.", "r²SCAN relaxation in a fixed cell (30 atoms, 9 k-points, cell with vacuum, 4 steps): 17 s on 4 vCPUs (Intel Xeon).", "r²SCAN relaxation in a fixed cell, 9 runs (cell with vacuum): from 8 s (50 atoms, 9 k-points, 5 steps) to 7.7 min (160 atoms, 4 k-points, 23 steps) on 16 vCPUs, summing to 11 min.", "r²SCAN single point with band energies, 5 runs (cell with vacuum): from 9 s (50 atoms, 16 k-points, bands at 17 k-points) to 1.8 min (160 atoms, 6 k-points, bands at 14 k-points) on 16 vCPUs, summing to 4.0 min.", "r²SCAN single point with band energies (10 atoms, 4×4×4 k-mesh, bands at 1 k-point): 4 s on 4 vCPUs (Intel Xeon).", "HSE06 single point, 2 runs: 5 s (10 atoms, 4×4×4 k-mesh) and 14 s (30 atoms, 9 k-points, cell with vacuum) on 16 vCPUs.", "Together these used 10 vCPU-hours.", "These runs were for 5 cuts of its faces together."]}}